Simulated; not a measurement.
{"property": "migration barrier, by several methods", "host": "WSe2", "host_structure": "bulk 2H", "defect": "interstitial Co", "charge": 0, "unpaired_electrons": 1, "definition": "The highest point of the lowest path that was found on which the guest can travel without end in at least one direction, counted from the defect's lowest form (a form is a relaxed local minimum), at a fixed charge and spin. As for diffusion in equilibrium, the path needn't pass through that form, though a guest that starts there has to get out of it first. The guest may take a host atom's site while that atom stays beside it (within 3.3 Å for the lowest form, unless the path has a lower one, and about 4.7 Å on the way, or 0.3 Å more in the larger cell). It leaves out the energy to form the defect, and any trapping at others. That path is r²SCAN's, for travel within the (0 0 1) plane. A rough first look in r²SCAN tried the charges +3, +2, +1 and 0, and set aside +3, for which it had no lowest form that held its carriers. This one was taken as the lowest of the rest over part of the gap. It needn't be the stable one at a given Fermi level.", "in_every_method": "The structures are r²SCAN's, in fixed supercells on the host's measured lattice (Schutte et al., 1987, doi:10.1016/0022-4596(87)90057-0), and the other methods' values are at those. A method shares the doubts of those that it builds on. There is no zero-point, thermal or spin–orbit term, and the two functionals have no added dispersion term. The number of unpaired electrons is held.", "check_against_measurements": "Only the two functionals were set against measurements of anything like this defect. The search can miss a lower form or path, which no later method would mend, and a measured barrier can include trapping or be along a harder direction.", "methods": [{"method": "r²SCAN", "program": "dft", "how": "Plane-wave PAW DFT, on the host's measured lattice (Schutte et al., 1987, doi:10.1016/0022-4596(87)90057-0), with the supercell fixed and all atoms free, but for one far atom in each layer, whose two coordinates along the layer were fixed to keep the layers in register. Forms were relaxed from many starts and joined by climbing-image elastic bands, in r²SCAN at 420 eV, in 72 sites with one mean-value k-point. The search then went on from its low forms and hops in 192 sites with one mean-value k-point. In all it took 69 relaxations and 39 bands in r²SCAN. r²SCAN's barrier is from single points on the deciding structures, at 520 eV with 2×2×2 k-points. Those runs were made earlier, and aren't among the times below.", "known_error": "It missed 10 loosely measured barriers of interstitials, most in nitrides, by 0.43 eV on average (at worst 1.15 too low).", "doubts": ["Some of these results are doubtful; see the notes after them."], "barrier_eV": 1.01, "notes_on_the_results": {"doubts": ["At the lowest form or the saddle a carrier is only weakly bound, and spreads over much of the supercell."]}}, {"method": "HSE06", "program": "dft", "how": "r²SCAN's value, plus the change from r²SCAN to HSE06 in self-consistent single points, in 72 sites at 520 eV with one mean-value k-point.", "known_error": "With its own structures it did about as well as r²SCAN on those.", "barrier_eV": 0.87}, {"method": "RPA+ on r²SCAN's orbitals", "program": "dft", "how": "r²SCAN's value, plus the change from r²SCAN to exact exchange with random-phase correlation and a local short-range correction, evaluated once on r²SCAN's orbitals. That is for the whole cell of 72 sites at 500 eV, without the cores' correlation, at the one k-point (½, ½, 0).", "known_error": "It wasn't checked on this sort of defect, and was no nearer than r²SCAN to other guests' measured barriers. Another k-point moved its change by up to 0.24 eV in a test with a small gap, and by 0.03 or less in four others.", "barrier_eV": 0.94, "each_run_with_its_scf": ["93.2 minutes on 60 vCPUs, with 52 GiB", "107.6 minutes on 60 vCPUs, with 52 GiB"]}, {"method": "RPA+ on HSE06's orbitals", "program": "dft", "how": "HSE06's value, plus the change from HSE06 to exact exchange with random-phase correlation and a local short-range correction, evaluated once on HSE06's orbitals. That is for the whole cell of 72 sites at 500 eV, without the cores' correlation, at the one k-point (½, ½, 0).", "known_error": "It wasn't checked on this sort of defect, and was no nearer than r²SCAN to other guests' measured barriers. Other k-points moved its change by up to 0.05 eV in five hops in Si and Ge.", "barrier_eV": 1.04, "each_run_with_its_scf": ["79.6 minutes on 60 vCPUs, with 71 GiB", "138.1 minutes on 60 vCPUs, with 71 GiB"]}, {"method": "CCSD(T) embedded in RPA+", "program": "dft", "how": "The value in RPA+ on HSE06's orbitals, plus the change when coupled cluster with singles, doubles and perturbative triples replaces it for a region around the defect, in the same cell and at the same k-point. It keeps about 8 to 11 virtual natural orbitals for each occupied one, with an MP2 correction for more. The rest of the crystal stays in RPA+.", "known_error": "It wasn't checked on this sort of defect, and was no nearer than r²SCAN to other guests' measured barriers. A larger region or more virtual orbitals moved it by up to 0.03 eV in five simple closed-shell hops.", "why_null": "It wasn't run, since a region of whole shells, with all the nearest neighbours of the atoms that change, would have over about 33 occupied orbitals, the limit that was set for these machines' memory.", "barrier_eV": null}], "structures": {"about": "r²SCAN's places in the smaller cell, in Å, of the atoms near the change, at the minimum and then at the saddle, where like atoms are paired by nearness. The saddle needn't lie beside the minimum, so the arrows needn't show a single hop, and an atom's periodic image may be nearer to the guest than the place that is shown.", "unit_cell_ang": [[3.282, 0.0, 0.0], [-1.641, 2.842, 0.0], [0.0, 0.0, 12.96]], "supercell_ang": [[0.0, 11.369, 0.0], [-9.846, 5.685, 0.0], [0.0, 0.0, 12.96]], "atoms": ["Co 0.00 0.00 0.00 → -0.01 -0.97 0.21", "Se -1.78 -0.89 -0.99 → -1.83 -0.89 -1.01", "Se 1.78 -0.89 -0.99 → 1.82 -0.88 -1.01", "Se 0.01 0.13 2.22 → 0.00 0.12 2.21", "Se -0.01 2.08 -1.00 → 0.00 2.00 -1.02", "W 0.00 0.09 -2.65 → 0.00 0.05 -2.63", "Se -0.01 -3.68 -1.03 → 0.00 -3.66 -1.03", "Se -1.64 -2.72 2.15 → -1.62 -2.71 2.15", "Se 1.65 -2.72 2.15 → 1.63 -2.72 2.15"]}, "run_times": ["r²SCAN single point, in the DFT code, 2 runs (73 atoms): 37 to 40 s each on 16 vCPUs (AMD EPYC).", "HSE06 single point, in the DFT code, 2 runs (73 atoms): 403 to 543 s each on 16 vCPUs (AMD EPYC).", "RPA+ single point on r²SCAN's orbitals, in the DFT code, 2 runs (73 atoms): 5,597 to 6,456 s each on 60 vCPUs (Intel Xeon).", "RPA+ single point on HSE06's orbitals, in the DFT code, 2 runs (73 atoms): 4,778 to 8,287 s each on 60 vCPUs (AMD EPYC, Intel Xeon)."]}